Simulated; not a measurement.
{"formula": "YGa2", "space_group": "P6/mmm", "property": "orbital make-up of the electronic states", "method": {"name": "r²SCAN, with Löwdin's projections of the states", "program": "our DFT code", "known_error": "In our tests on 61 crystals, our DFT code and VASP agreed within 0.05 eV on a centre and 1 point on a share nine times in ten, but another choice of orbitals often changes a share by 10 to 60% of itself, and typically moves a centre by 0.1 eV, or by 0.3 for an early metal's d and 0.7 for a metal's p."}, "notes": ["Our DFT code projects the states on free atoms' orbitals, made orthogonal by Löwdin's method, and our own script averages over energy, so counts and shares are approximate.", "A shell's centre is the mean energy of the middle 80% of its filled states, over all its element's atoms, and its marks are the means around their 10% and 90% points. Its count includes its share of the bonds, so a formally empty shell has one too.", "Energies are from the Fermi level, and states are counted down to −17 eV. A shell may have gaps between its marks, so its centre is a mean and needn't be a level. Weight in a distant band can pull a mark far out, and the centre too.", "Densities of states are of both spins, and are converged to about 5%, except beside narrow peaks and in dips. Those at the Fermi level are averaged over about 0.1 eV, so beside a steep edge they take in its tail.", "The rest of the states lies in shells that aren't named, such as most elements' outer s, or in no orbital, as between the atoms. Most metals' empty p shells aren't projected on, so their neighbours' counts and shares take in part of that weight.", "The d shell of Y is wide enough to take in part of the neighbours' states, so its weight in the filled states and at the Fermi level can be too high."], "caution": "The crystal's structure or ground state is in some doubt; see the notes after the results.", "structure": {"cell": {"a": 4.176, "c": 4.135}, "sites": [["Y", "1a", 0, 0, 0], ["Ga", "2d", "1/3", "2/3", 0.5]], "relaxed_in": "r²SCAN", "starting_structure": "a measured one from the Crystallography Open Database"}, "values": {"filled_shells": {"Y 4d": {"electrons_per_atom": 2.0, "centre_eV": -2.04, "lower_mark_eV": -7.0, "upper_mark_eV": -0.3}, "Ga 4s": {"electrons_per_atom": 0.9, "centre_eV": -7.31, "lower_mark_eV": -9.6, "upper_mark_eV": -3.6}, "Ga 4p": {"electrons_per_atom": 2.4, "centre_eV": -2.89, "lower_mark_eV": -7.4, "upper_mark_eV": -0.8}}, "states_at_the_fermi_level_per_eV_per_atom": 0.36, "mean_states_per_eV_per_atom_in_ranges_from_the_fermi_level": {"−1.5 to 0 eV": 0.53, "−0.3 to 0 eV": 0.36, "0 to 0.3 eV": 0.36, "0 to 1.5 eV": 0.24}, "shares_at_the_fermi_level_percent": {"Y 4d": 65, "Ga 4p": 30, "Ga 4s": 2, "the rest": 3}, "states_at_the_fermi_level_per_eV_per_atom_of_its_element": {"Y 4d": 0.7, "Ga 4s": 0.012, "Ga 4p": 0.16}}, "ground_state": {"method": "r²SCAN", "program": "our DFT code", "energy_above_hull_meV_per_atom": 0, "magnetic_order": "none"}, "notes_on_the_results": {"notes": ["Within 1.5 eV of the Fermi level the density of states, per eV and atom and averaged over about 0.1 eV, is highest (0.69) at −0.75 eV. Within 1.5 eV of the Fermi level it is lowest (0.076) at +1.30 eV.", "The remaining notes are on the crystal's structure and ground state.", "Learned potentials relaxed some other structures of this formula and put them higher, and DFT didn't calculate them, so one may still be lower."]}, "run_times": {"this_property": ["Our DFT code, r²SCAN single point with density of states (3 atoms, 900 k-points, 5,184-point k-mesh for the density of states): 15 s on 4 vCPUs (Intel Xeon)."]}}